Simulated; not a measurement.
{"formula": "Sc5In", "space_group": "Cm", "property": "electric field gradients and quadrupole couplings", "method": {"name": "r²SCAN", "program": "dft", "known_error": "In our tests on 74 crystals, none a known magnet or with a U, 83 quadrupole couplings lay typically 10% from the measured ones, but small ones can be far off, and in four salts with nearly degenerate d orbitals Fe's Mössbauer splittings were mostly 1.6 to 3 times too large."}, "notes": ["The gradients are for atoms at rest. Vzz is the tensor's principal value of largest size. A coupling is the size of eQVzz/h, for the isotope's tabulated quadrupole moment Q (Stone, IAEA, INDC(NDS)-0833, 2021). A site's number counts its element's sites in the structure's order.", "Spin–orbit coupling is left out, which can move the gradients at and beside In. In our tests it moved some heavy elements' by next to nothing, and Bi's in Bi₂Se₃ by over half.", "The gradients are those of the magnetic state, whose order, uneven filling of the orbitals or slight distortion can give a site a gradient or an asymmetry that the structure's symmetry forbids. Where it makes a site's atoms differ, the largest is given. An NQR line leaves out the hyperfine field of that order, which would split it.", "The remaining notes are on the crystal's structure and ground state.", "r²SCAN can give a metal moments that are too large, or that the real one lacks, and can choose the wrong order."], "caution": "The crystal's structure or ground state is in some doubt; see the notes after the results.", "structure": {"cell": {"a": 11.817, "b": 3.284, "c": 7.677, "beta": 104.51}, "sites": [["Sc", "2a", 0, 0, 0], ["Sc", "2a", 0.0374, 0, 0.6124], ["Sc", "2a", 0.3172, 0, 0.6723], ["Sc", "2a", 0.3689, 0, 0.272], ["Sc", "2a", 0.6464, 0, 0.3375], ["In", "2a", 0.7153, 0, 0.9494]], "relaxed_in": "r²SCAN", "starting_structure": "a calculated one from the Alexandria database"}, "values": {"sites": {"Sc1": {"Vzz_1e21_V_per_m2": -0.56, "asymmetry": 0.35, "isotope": "45Sc", "quadrupole_coupling_size_MHz": 2.98, "highest_NQR_line_MHz": 0.63}, "Sc2": {"Vzz_1e21_V_per_m2": -0.52, "asymmetry": 0.79, "isotope": "45Sc", "quadrupole_coupling_size_MHz": 2.79, "highest_NQR_line_MHz": 0.559}, "Sc3": {"Vzz_1e21_V_per_m2": 0.85, "asymmetry": 0.74, "isotope": "45Sc", "quadrupole_coupling_size_MHz": 4.53, "highest_NQR_line_MHz": 0.914}, "Sc4": {"Vzz_1e21_V_per_m2": -0.81, "asymmetry": 0.54, "isotope": "45Sc", "quadrupole_coupling_size_MHz": 4.29, "highest_NQR_line_MHz": 0.89}, "Sc5": {"Vzz_1e21_V_per_m2": -0.29, "asymmetry": 0.48, "isotope": "45Sc", "quadrupole_coupling_size_MHz": 1.53, "highest_NQR_line_MHz": 0.321}, "In": {"Vzz_1e21_V_per_m2": 13.0, "asymmetry": 0.03, "Vzz_axis": "along b (towards a neighbouring In)", "isotope": "115In", "quadrupole_coupling_size_MHz": 243, "highest_NQR_line_MHz": 40.5}}}, "ground_state": {"method": "r²SCAN", "program": "dft", "energy_above_hull_meV_per_atom": 74, "magnetic_order": "antiferromagnetic"}, "notes_on_the_results": {"notes": ["By Löwdin's projections, In's p orbital along the axis of Vzz holds 0.74 electrons, and the two across it 1.05 each on average. These counts move charge from anions to cations, so they compare only between sites with like neighbours, and to about 0.03 electron. In our tests such counts followed large changes of a gradient, but not always those of about 10%.", "At Sc1, Sc2, Sc3, Sc4 and Sc5, a coarser mesh of k-points may change the gradient by up to a quarter, or by 0.04 × 10²¹ V/m² where it is small.", "The remaining notes are on the crystal's structure and ground state.", "Another structure of this formula, one from Alexandria in space group Cmmm, lies 25 meV per atom below the crystal."]}, "run_times": {"this_property": ["r²SCAN single point with electric field gradients, 2 runs (12 atoms, spin-polarised): 2.4 min (336 k-points) and 3.5 min (624 k-points) on 16 vCPUs (Intel Xeon).", "r²SCAN single point (12 atoms, 384 k-points, spin-polarised): 2.9 min on 16 vCPUs (Intel Xeon).", "Together these used 2.3 vCPU-hours."]}}